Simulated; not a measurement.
{"formula": "La6Rh2IrTe3", "space_group": "C2/m", "property": "Bader charges", "method": {"name": "r²SCAN+rVV10, with Bader's analysis of the density", "program": "our DFT code", "known_error": "In our tests on over 100 crystals, our DFT code's and VASP's mean charges of an element differed by 0.01 e in the median, and by about 0.3 e at most, in perchlorates, where our DFT code's match a calculation with all the electrons."}, "notes": ["A Bader charge is not an oxidation state: in a salt it's usually smaller, and in an alloy it also counts how the atoms share the space.", "Our own script averages the atoms' charges, and gives any maximum of the density on a bond between two like atoms of a non-metal or metalloid to those atoms.", "Electrons between the atoms, as in an electride, count as an atom's unless the density has a maximum there.", "The values leave out spin–orbit coupling."], "structure": {"cell": {"a": 7.391, "b": 12.813, "c": 7.961, "beta": 108.04}, "sites": [["La", "4i", 0.2616, 0, 0.7897], ["La", "8j", 0.2358, 0.1658, 0.2096], ["Rh", "4g", 0, 0.3335, 0], ["Ir", "2a", 0, 0, 0], ["Te", "2d", 0, 0.5, 0.5], ["Te", "4h", 0, 0.1673, 0.5]], "relaxed_in": "r²SCAN+rVV10", "starting_structure": "a calculated one from the Alexandria database"}, "values": {"mean_charges_e": {"La": 1.49, "Rh": -1.67, "Ir": -1.85, "Te": -1.25}, "mean_basin_volumes_Å3": {"La": 23.1, "Rh": 31.6, "Ir": 33.2, "Te": 41.1}}, "ground_state": {"method": "r²SCAN+rVV10", "program": "our DFT code", "energy_above_hull_meV_per_atom": 56, "magnetic_order": "none"}, "run_times": {"this_property": ["Our DFT code, r²SCAN+rVV10 single point with Bader charges (12 atoms, 294 k-points): 32 s on 16 vCPUs (AMD EPYC)."]}}